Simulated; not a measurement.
{"step": "WO(OH)* + H* → WO* + H2O*", "face": "W(110)", "about": "Part of a network of reactions for the thermal atomic layer deposition of W on itself. The slab was cut from the crystal at rev-vdW-DF2's lattice (a = 3.172 Å), and is 6.7 Å thick, with its lowest 50% of atoms held. In rev-vdW-DF2's tests of this slab with Cl, CO and an adatom, a finer k-mesh than the energies' moved an energy of adsorption by up to 0.04 eV (2.1%), a wider cell (where the site was the same) by 0.010 eV (0.5%), and more held layers by 0.02 eV (0.8%), where the percentages are of those energies' mean size.", "method": "Plane-wave PAW DFT in our DFT code. rev-vdW-DF2 made the structures and vibrations, from starts that learned potentials proposed, and r²SCAN+rVV10, optB88-vdW and RPBE are single points on those structures. optB88-vdW is close kin to rev-vdW-DF2, so their agreement shows little, and RPBE has no dispersion, so it binds large fragments too weakly. A star marks what is adsorbed. Each fragment is alone in its cell on a clean face, where a film that grows is crowded and rough. Energies are electronic, with no zero-point energy unless they say so. The slab is W64, with its lowest 32 atoms held, in a cell of 1.14 nm² by 22.5 Å, with a dipole correction. Its k-mesh is 3×3 for structures and 3×3 for energies, which are extrapolated from a Gaussian smearing of 0.2 eV. Each energy had a search for lower electronic states. rev-vdW-DF2's also tested for a magnet, and the other methods have spin only where it found one. Wavenumbers are with the slab held still, so by the reduced mass the stretch of a bond to one of its atoms is too low, by up to about half where that atom is much the lighter. Reactants and products are each at their lowest found, and apart, from runs that aren't among those timed here. Atoms count as bonded within 1.22 times the sum of their covalent radii plus 0.1 Å, and hollows of different stacking aren't told apart.", "search": "The learned potential PET-MAD began 18 scans and 40 guesses with the bonds half made, and refined the lowest. Another learned potential climbed from 32 copies of the lowest tops. DFT tried 2 of the lowest paths, and a lower one may exist. Moves between sites and conformers are taken to be faster than the step. One calculator jumped between all these structures, which is the likely cause of any warning on its trajectory's energy.", "known_errors": ["Against 15 barriers of small molecules on Ru, Rh, Ir and NiAl, derived from measurements (three are those of functionals that match molecular beams, one of them RPBE), the mean absolute error was 0.41 eV (46% of the mean size) in rev-vdW-DF2, 0.50 (55%) in r²SCAN+rVV10, 0.35 (39%) in optB88-vdW and 0.16 (18%) in RPBE. On average rev-vdW-DF2 put the 7 from the gas 0.56 eV (77%) too low, the 5 splittings on the surface 0.29 eV (31%) too low and the 3 recombinations 0.28 eV (22%) too high. In rev-vdW-DF2, 29 differences between them of over 0.2 eV (0.87 on average) were 58% off, and 86% had the right sign. So rev-vdW-DF2 missed our pass mark (0.2 eV and 25%, with differences under 50% off and 85% right in sign). RPBE met it. Trends between faces are barely tested. No measured case had a halogen, a precursor or a large ligand, or was on Mo or a silicide.", "In all 26 whole reactions that were checked against tabulated enthalpies (of metal halides, carbonyls and RuO₄), all four methods put the way from the gaseous precursor to the film too far uphill, by a mean 1.6 to 1.9 eV a molecule (47% to 57% of the mean size). Their spread doesn't show this error, and how it's shared among the steps is unknown.", "A random 162 steps were searched again on PET-MAD alone, about three times as hard and from another seed. In rev-vdW-DF2 its top was over 0.1 eV lower (about 14% of a typical barrier) in 24, and that much higher in 11. Only 10 of the lower ones were converged saddles that lead to the products, and those were at most 0.5 eV lower.", "As a test of the program alone, VASP made r²SCAN+rVV10 single points on the same structures for 1099 steps of smaller fragments without spin. Its barriers differed from our DFT code's by a mean 0.004 eV (0.6% of their mean size), and by at most 0.03."], "outcome": "The top is a saddle that was converged on DFT's forces, with a negative curvature along its mode. DFT relaxations from its two sides gave the structures before and after it. Those could stop at 0.05 eV/Å, so either may be a shelf and no true minimum. It's the highest point of a path of several stages, not all of which DFT followed.", "top_above_the_reactants_eV": {"rev-vdW-DF2": 2.44, "r²SCAN+rVV10": 2.66, "optB88-vdW": 2.45, "RPBE": 2.37, "range": "0.29 eV, 12% of their mean size (0.22 eV without RPBE)"}, "reaction_energy_eV": {"rev-vdW-DF2": 2.08, "r²SCAN+rVV10": 2.29, "optB88-vdW": 2.09, "RPBE": 1.95, "range": "0.34 eV, 16% of their mean size (0.21 eV without RPBE)", "signs": "agree"}, "rates": {"about": "By transition-state theory, at kT/h over the highest in free energy of the top and the two sides, with no tunnelling, diffusion or count of equivalent paths. Where two fragments meet, a constant is per site, and is to be multiplied by both coverages. The adsorbate's atoms vibrate harmonically on a rigid slab, with imaginary modes and those under 50 cm⁻¹ raised to that, which understates the entropy of what is loosely bound.", "°C": [200, 300, 400], "forward": {"rev-vdW-DF2_zero_point_change_to_the_top_eV": 0.07, "rev-vdW-DF2_prefactor_over_the_top_at_300_°C_per_s": "7.8e+13", "log10_rate_constant_per_s": {"rev-vdW-DF2": [-13.0, -8.2, -4.8], "r²SCAN+rVV10": [-15.3, -10.1, -6.5], "optB88-vdW": [-13.1, -8.3, -4.9], "RPBE": [-12.2, -7.6, -4.3], "range": [3.1, 2.5, 2.2], "range_without_RPBE": [2.3, 1.9, 1.7]}}, "backward": {"rev-vdW-DF2_zero_point_change_to_the_top_eV": -0.04, "rev-vdW-DF2_prefactor_over_the_top_at_300_°C_per_s": "4.8e+12", "log10_rate_constant_per_s": {"rev-vdW-DF2": [9.2, 9.8, 10.3], "r²SCAN+rVV10": [9.0, 9.7, 10.2], "optB88-vdW": [9.2, 9.8, 10.3], "RPBE": [8.5, 9.3, 9.8], "range": [0.7, 0.5, 0.5], "range_without_RPBE": [0.2, 0.1, 0.1]}}}, "in_rev-vdW-DF2": {"apart": {"WO(OH)*": "W to 4 W; O to 1 W (×2)", "H*": "H to 3 W", "WO*": "W to 4 W; O to 1 W", "H2O*": "O to 1 W"}, "along_the_path": {"before": {"eV_against_the_top_on_the_structures_mesh": -0.99, "parting_W1–O2_Å": 2.21, "forming_O2–H5_Å": 0.99, "bonded": "W to 4 W; O to 1 W"}, "top": {"eV_against_the_top_on_the_structures_mesh": 0.0, "parting_W1–O2_Å": 3.44, "forming_O2–H5_Å": 0.98, "bonded": "W to 4 W; O to 1 W (×2)"}, "after": {"eV_against_the_top_on_the_structures_mesh": -0.34, "parting_W1–O2_Å": 4.79, "forming_O2–H5_Å": 0.98, "bonded": "W to 4 W; O to 1 W (×2)"}}, "at_the_top": {"bonds_to_the_slab_Å": {"W1–W(s)": [2.54, 2.54, 2.8, 3.0], "O2–W(s)": [2.51], "O4–W(s)": [2.03]}, "own_bonds_Å": {"O2–H3": 0.98, "W1–O4": 1.83, "O2–H5": 0.98}, "bader_charge_e": -0.62, "bader_charges_e": {"W1": 0.43, "O2": -1.2, "H3": 0.57, "O4": -1.0, "H5": 0.57}, "work_function_eV": {"clean": 5.02, "with_it": 4.23}, "d_band_centre_of_the_bonded_atoms_when_clean_eV": 0.0, "largest_move_of_a_slab_atom_Å": 0.2, "wavenumbers_cm-1": "189i 85 96 110 119 167 188 223 385 398 408 690 1471 3411 3547", "structure_Å": "W1 0.00 0.00 1.98; O2 -2.33 2.51 2.24; H3 -1.69 3.08 2.71; O4 1.48 -1.05 2.20; H5 -3.22 2.56 2.67; W(s) -1.03 -1.26 0.03; W(s) -1.89 1.33 0.07; W(s) 1.77 -1.26 0.20; W(s) 0.85 1.40 0.03"}}, "run_times": ["a search for a fragment's poses with the learned potential PET-MAD (68 atoms): 484 s on 16 vCPUs (Intel Xeon).", "a search for a step's saddles with the learned potential PET-MAD (69 atoms): 1,040 s on 16 vCPUs (Intel Xeon).", "rev-vdW-DF2 search for a saddle and its ends in our DFT code, with the learned potential PET-MAD choosing the steps (69 atoms): 3,148 s on 16 vCPUs (Intel Xeon).", "rev-vdW-DF2 relaxation of a slab in our DFT code (64 atoms): 78 s on 16 vCPUs (Intel Xeon).", "rev-vdW-DF2 single point on a slab in our DFT code, with a search for lower electronic states, 3 runs (64 to 69 atoms): 35 to 361 s each on 16 vCPUs (AMD EPYC).", "r²SCAN+rVV10 single point on a slab in our DFT code, with a search for lower electronic states, 2 runs (64 to 69 atoms): 196 to 260 s each on 16 vCPUs (Intel Xeon).", "optB88-vdW single point on a slab in our DFT code, with a search for lower electronic states, 2 runs (64 to 69 atoms): 75 to 106 s each on 16 vCPUs (AMD EPYC, Intel Xeon).", "RPBE single point on a slab in our DFT code, with a search for lower electronic states, 2 runs (64 to 69 atoms): 36 to 80 s each on 16 vCPUs (AMD EPYC, Intel Xeon).", "searches for saddles and their ends with a learned potential, and not DFT (69 atoms): 37 s on one shared H100.", "rev-vdW-DF2 force constants of an adsorbate by finite differences in our DFT code (69 atoms): 810 s on 16 vCPUs (AMD EPYC)."]}